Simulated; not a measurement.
{"formula": "NaIn(CO3)2", "space_group": "R-3", "property": "effective masses", "method": {"name": "r²SCAN without spin–orbit coupling or phonons, as the bare bands' conductivity masses, averaged over each edge's carriers at 300 K", "program": "The DFT code and BoltzTraP2 26.3.1", "known_error": "We have no test on bands as narrow as its holes', whose masses depend strongly on the functional, and whose real carriers often hop as small polarons, while in our tests the electrons' masses of 12 semiconductors were 8% off HSE06's."}, "notes": ["A carrier's mass is the harmonic mean over directions.", "The distance to the next band is the least at one k-point, among the states within 0.1 eV of the edge.", "Values are capped at 50 mₑ. A heavier mass is only rough, and the interpolation's noise can make it far too light.", "Coordinates of k are in the reciprocal axes of the conventional cell.", "The remaining notes are on the crystal's structure and ground state.", "The gap in r²SCAN is typically 20 to 30% too narrow, by our tests."], "structure": {"cell": {"a": 4.867, "c": 16.334}, "sites": [["Na", "3a", 0, 0, 0], ["In", "3b", 0, 0, 0.5], ["C", "6c", 0, 0, 0.2418], ["O", "18f", 0.0143, 0.2708, 0.2428]], "relaxed_in": "r²SCAN", "starting_structure": "a calculated one from the Alexandria database"}, "values": {"electron_mass_mₑ": 0.96, "electron_masses_by_direction_mₑ": {"in the ab plane": 0.65, "along c": 31}, "electron_density_of_states_mass_mₑ": 1.9, "effective_density_of_conduction_states_at_300_K_per_cm3": 6.8e+19, "conduction_bottom_at": "zone-boundary point k = (0, 0, 1.5)", "distance_to_the_next_conduction_band_eV": 1.73, "hole_mass_mₑ": 4.8, "hole_masses_by_direction_mₑ": {"in the ab plane": 3.2, "along c": "over 50"}, "hole_density_of_states_mass_mₑ": 27, "effective_density_of_valence_states_at_300_K_per_cm3": 3.4e+21, "valence_top_at": "zone-boundary point k = (0.5, 0, 0.5)", "distance_to_the_next_valence_band_eV": 0.0}, "ground_state": {"method": "r²SCAN", "program": "dft", "energy_above_hull_meV_per_atom": 0, "magnetic_order": "none"}, "notes_on_the_results": {"notes": ["Holes, whose edge lies at the zone-boundary point k = (0.5, 0, 0.5): 3.23 mₑ in the ab plane and 330 along c, with a harmonic mean of 4.83. Their density-of-states mass, with all bands and valleys, is 26.6 mₑ. At the edge's own wavevector, the next band lies 0.34 eV lower. Among the states within 0.1 eV of the edge, that vertical distance falls to zero."]}, "run_times": {"this_property": ["r²SCAN single point with band energies, 2 runs (10 atoms, 98 k-points): 5 s (bands at 1 k-point) and 11 s (bands at 114 k-points) on 4 vCPUs.", "r²SCAN single point with band energies, 4 runs (10 atoms, 98 k-points): from 5 s (bands at 303 k-points) to 10 s (bands at 320 k-points) on 16 vCPUs (AMD EPYC), summing to 29 s.", "BoltzTraP2, band interpolation and Boltzmann transport (10 atoms, 3 bands, 637 irreducible k-points): 13 s on 4 vCPUs (AMD EPYC).", "Together these used 9.7 vCPU-minutes."]}}